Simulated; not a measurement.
{"formula": "CrNi5Rh6", "space_group": "Cmmm", "property": "magnetic ground state among collinear orders", "method": {"name": "r²SCAN", "program": "dft", "known_error": "On metals of V to Ni other than oxides and halides in our tests, it told rightly whether a magnet has a net moment or is an antiferromagnet in 82 of 96, made strong magnets' net moments 14% too large on average, and gave moments to 13 of 22 that have no magnetic order. Its competing phases and elements may have used any of our builds. Put on one zero, their energies agreed within 0.13 meV per atom in nine of ten, but about one magnetic run in fifty ended in another state."}, "notes": ["The moments are spins alone, and a site's is that within a sphere whose radius is about 0.4 of its atom's shortest bond.", "A label such as Ni1 counts that element's sites, in the structure's order.", "Moments that are too large can reverse the polarisation's sign, as they do in iron.", "r²SCAN puts the magnetic metals Cr, Fe and Co too low in energy beside many of their compounds, so one that has been made can seem unstable, most of all where that element is among its competing phases.", "In our tests r²SCAN made most magnetic metals' net moments too large, a few by over half. A weak moment can be several times too large, and even a large one may not be real."], "caution": "Some of these results are doubtful; see the notes after them.", "structure": {"cell": {"a": 3.729, "b": 11.184, "c": 7.225}, "sites": [["Cr", "2a", 0, 0, 0], ["Ni", "2d", 0, 0, 0.5], ["Ni", "4i", 0, 0.3314, 0], ["Ni", "4j", 0, 0.3359, 0.5], ["Rh", "4l", 0, 0.5, 0.2492], ["Rh", "8n", 0, 0.1675, 0.2507]], "relaxed_in": "r²SCAN", "starting_structure": "a calculated one from the Alexandria database"}, "values": {"magnetic_order": "ferrimagnetic", "kind_of_order_is_decided_in_this_method": true, "net_moment_μB_per_formula_unit": 6.21, "magnetisation_T": 0.48, "site_moments_μB": {"Cr": -2.55, "Ni1": 1.04, "Ni2": 0.91, "Ni3": 0.99, "Rh1": 0.72, "Rh2": 0.77}, "spin_polarisation_at_fermi_level_percent": -57, "list_of_orders": [{"order": "the ground state's order (spins opposed in none of the Ni2–Ni2 pairs at 2.59 Å, all of the Cr–Ni2 pairs at 2.66 Å and all of the Cr–Ni1 pairs at 3.59 Å)", "energy_meV_per_magnetic_atom": -58}, {"order": "spins opposed in none of the Ni2–Ni2 pairs at 2.59 Å, all of the Cr–Ni2 pairs at 2.66 Å and half of the Cr–Ni1 pairs at 3.59 Å (0.8 μB on Ni)", "energy_meV_per_magnetic_atom": -1.6}, {"order": "parallel spins", "energy_meV_per_magnetic_atom": 0}, {"order": "spins opposed in all of the Ni2–Ni2 pairs at 2.59 Å, none of the Cr–Ni2 pairs at 2.66 Å and none of the Cr–Ni1 pairs at 3.59 Å (0.7 μB on Ni)", "energy_meV_per_magnetic_atom": 3.9}]}, "ground_state": {"method": "r²SCAN", "program": "dft", "energy_above_hull_meV_per_atom": 42}, "notes_on_the_results": {"notes": ["By their coarse meshes of k-points, the list's energies can be several meV off.", "The polarisation is averaged over about 0.1 eV, and is negative since it favours the minority spin.", "Spins are parallel out to 2.62 Å, and opposed in all of the Cr–Ni2 pairs at 2.65 Å and in none of the Ni3–Ni3 pairs at 2.68 Å.", "This is the lowest state found from 22 collinear starts. The list's distances and energies, per Cr or Ni atom, are from rougher runs with fewer k-points, on the structure relaxed from parallel spins. With the two compared states relaxed and with the full k-points, this state lies 62 meV per Cr or Ni atom below parallel spins. The list leaves out further states, from +13.0 up.", "The ground state leaves out spin–orbit coupling, which is strong on Rh, and can change or remove the moments, and with them the order and any gap."]}}